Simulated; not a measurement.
{"material": "amorphous SiO₂/largely crystalline HfO₂ with an oxide layer of 75% Ta and 25% Be", "family": "dipole layers between amorphous silica and largely crystalline hafnia", "design": {"dopant": "Ta", "codopant": "Be", "share": 25}, "added_cations_1e14_per_cm2": {"Be": 1.81, "Ta": 5.44}, "method": "Learned potentials made this structure. NEP89 quenched the two films, and PET-MAD relaxed them, and then, with every mass set to 25 u, melted the middle of the stack at 5000 K, held it at 3200 K for 4.5 ps, cooled it to 1400 K in 9 ps and then to 100 K, and relaxed it. r²SCAN at 500 eV (PAW, Γ point, dipole correction) then relaxed it for up to 12 steps, towards 0.12 eV/Å. Atoms tagged 0 stayed where the potentials put them, and those tagged 2 moved as one body. The undoped stacks' and crystalline oxides' values were calculated beforehand in the DFT code, with the same PAW files. A threshold shift is the vacuum step of a blank, which is the same stack with a layer of HfO₂, less this stack's.", "check_against_measurements": "This method missed its check: for six elements, differences between mean shifts were 0.32 V off, where 0.25 was allowed and predicting no change gives 0.44. That supports a large change's direction, and not its size. The other quantities are unchecked. No measured shift was compared for Be.", "limits": "There is no silicon channel, gate metal or fixed charge, and the layer was put at the interface by hand. The potentials have no explicit long-range electrostatics. PET-MAD's energies favour large dipoles more than r²SCAN's do, so it probably exaggerates differences between layers. The slab's free faces can set its gap. The melt's height is fixed by an assumed volume for each oxide, which the added thickness mostly repeats.", "note": "This is one small glass. Its step scatters from glass to glass by 0.6 to 1.2 V, depending on the layer, so only the mean of many is a prediction. A state's shares are as the DFT code divides it among the atoms, and another division would give other shares.", "zero_of_the_shifts": "The blank only adds HfO₂ to HfO₂, which should shift nothing, yet its vacuum step lies 0.26 ± 0.05 V from that of the stack with no layer, for an unknown cause. So the zero of these shifts is unsure by about that much, and those from the blank were mostly more negative than the measured ones. This layer's mean shift is negative from the blank and positive from the stack with no layer, so the calculation doesn't show which way it moves a threshold.", "threshold_shift_of_all_cells_V": {"mean": -0.051, "standard_error": 0.069, "cells": 128, "mean_from_the_stack_with_no_layer": 0.214}, "r2SCAN": {"vacuum_step_hafnia_less_silica_eV": -0.804, "slab_gap_eV": 4.022, "highest_filled_state_shares": {"Si": 0.0, "O": 0.96, "Hf": 0.04, "Ta": 0.0, "Be": 0.0}, "lowest_empty_state_shares": {"Si": 0.02, "O": 0.37, "Hf": 0.07, "Ta": 0.54, "Be": 0.0}, "threshold_shift_V": -0.722, "largest_force_left_eV_per_angstrom": 0.086, "dopants": {"Be": {"effective_coordination_number": 3.24, "oxygen_bond_angstrom": 1.579, "share_of_its_oxygens_on_Si": 0.14, "share_of_its_oxygens_on_Hf": 0.71}, "Ta": {"effective_coordination_number": 4.93, "oxygen_bond_angstrom": 1.928, "share_of_its_oxygens_on_Si": 0.28, "share_of_its_oxygens_on_Hf": 0.44}}, "Si_O_Si_bridges": 44, "oxygens_on_one_Si": 8, "O_O_bonds": 0}, "structure_from_the_learned_potentials": {"cell_angstrom": [10.5, 10.5, 29.0], "elements": "Si Si O O Si O Si O Si Si O O O O O O Si O O Si O O Si O O O O O Si O O O O Si O O Si Si O O Si O Si Si O O Si Si O O O O O O Si O O O O O O O Si O O Si O Si Si O O Si O O O Hf Hf O Hf Hf O Hf Hf O O O O O O Hf O O O O O O O O O Hf Hf O O O Hf Hf O O O Hf O O O O Hf O Hf O O Hf Hf O Hf Hf Hf Hf O O O O O Hf O Hf O O O O O Hf O O O Hf O Ta O Ta Ta Be O Ta O Ta O Be O O O O O O O O O O O Ta O", "tags": "1010111100011110001000011011000000011001111000111010100111000110000100011122122211121221221112212221211211121222212111221211212111222211212111221111111111111111111111111", "positions_angstrom": [[1.539, 4.402, 12.931], [3.743, 7.962, 6.066], [8.453, 0.751, 10.912], [6.683, 7.696, 7.961], [9.95, 5.094, 10.773], [1.368, 7.982, 9.317], [7.21, 10.381, 11.463], [2.716, 5.637, 9.131], [7.82, 4.75, 7.119], [2.595, 2.684, 7.396], [5.491, 1.182, 6.232], [10.182, 0.39, 12.862], [3.198, 4.941, 12.798], [6.299, 0.829, 12.41], [6.296, 9.883, 10.203], [7.615, 5.301, 8.638], [2.109, 6.927, 8.376], [10.08, 1.79, 8.232], [6.439, 6.593, 10.443], [6.416, 6.373, 8.846], [4.412, 10.348, 8.194], [3.906, 3.559, 7.715], [4.159, 0.345, 6.658], [0.502, 1.221, 10.58], [7.465, 6.647, 12.906], [9.396, 4.462, 6.956], [4.467, 2.693, 12.583], [4.362, 1.001, 10.623], [6.806, 7.455, 6.349], [1.114, 6.364, 7.244], [6.284, 1.548, 8.729], [2.072, 2.208, 8.832], [2.573, 7.153, 5.214], [4.028, 4.717, 8.836], [5.128, 5.672, 8.183], [10.492, 3.821, 9.878], [10.251, 8.035, 9.469], [6.64, 1.864, 7.163], [7.368, 5.939, 6.094], [5.179, 6.18, 14.753], [9.698, 0.735, 14.386], [0.443, 5.24, 12.068], [9.949, 0.222, 11.244], [9.496, 8.738, 6.421], [3.752, 9.564, 5.766], [1.523, 3.654, 6.722], [4.722, 1.108, 12.217], [0.539, 2.334, 9.42], [4.208, 4.003, 10.282], [0.493, 5.216, 5.026], [8.414, 4.848, 11.277], [6.892, 3.44, 6.886], [1.106, 4.169, 14.437], [9.544, 8.254, 7.982], [1.056, 6.641, 5.652], [9.872, 6.545, 10.017], [10.023, 9.224, 10.564], [1.981, 3.176, 11.852], [3.296, 7.754, 7.63], [2.926, 1.389, 6.505], [8.011, 1.134, 6.766], [8.203, 1.365, 14.579], [3.523, 3.708, 11.7], [10.473, 7.84, 5.469], [5.292, 7.533, 5.734], [9.605, 1.288, 6.738], [10.063, 10.273, 6.356], [5.312, 0.429, 9.414], [0.107, 3.94, 6.018], [7.954, 8.522, 5.879], [10.096, 2.412, 5.63], [7.072, 5.682, 11.654], [7.199, 2.228, 16.726], [8.778, 9.287, 20.007], [1.88, 4.032, 22.157], [8.6, 0.531, 23.539], [1.882, 9.605, 18.297], [4.598, 7.537, 21.963], [3.353, 0.533, 23.548], [6.014, 2.283, 22.438], [5.87, 9.193, 20.337], [8.43, 5.654, 17.085], [10.187, 4.007, 19.497], [9.851, 4.035, 21.953], [5.75, 2.227, 20.222], [9.85, 0.534, 21.956], [4.649, 2.286, 23.915], [4.965, 0.854, 15.683], [4.599, 0.537, 21.961], [0.767, 5.783, 22.438], [4.41, 8.725, 15.809], [5.52, 7.69, 18.168], [0.373, 2.308, 20.359], [9.848, 7.534, 21.954], [1.879, 7.535, 22.158], [7.111, 9.93, 17.47], [9.897, 2.286, 23.913], [7.457, 9.284, 23.962], [7.457, 5.779, 23.968], [5.935, 7.375, 16.13], [6.014, 9.283, 22.44], [9.004, 4.054, 15.85], [2.164, 3.396, 16.992], [2.206, 2.283, 23.974], [10.156, 7.667, 19.826], [9.838, 0.6, 19.814], [3.215, 5.842, 19.469], [2.208, 9.284, 23.973], [4.842, 3.22, 18.089], [3.352, 7.533, 23.55], [7.129, 0.533, 22.147], [4.599, 4.041, 21.963], [1.879, 0.533, 22.16], [5.625, 5.723, 20.34], [0.766, 2.283, 22.442], [6.528, 5.578, 17.045], [6.983, 2.83, 18.603], [10.278, 2.757, 17.861], [9.898, 9.279, 23.913], [8.603, 7.53, 23.54], [6.834, 0.368, 15.792], [7.456, 2.281, 23.962], [4.143, 0.883, 19.933], [7.201, 8.724, 18.959], [0.765, 9.282, 22.442], [4.394, 7.424, 19.845], [7.129, 4.033, 22.148], [0.759, 9.334, 20.32], [1.044, 7.698, 18.304], [8.278, 4.344, 18.887], [7.126, 7.531, 22.155], [3.352, 4.033, 23.549], [9.898, 5.78, 23.91], [8.602, 4.03, 23.538], [0.096, 5.215, 17.616], [6.813, 3.742, 14.542], [4.649, 5.784, 23.925], [8.079, 7.104, 15.643], [2.206, 5.784, 23.969], [4.204, 4.181, 19.876], [0.33, 5.781, 20.295], [3.384, 0.766, 18.028], [4.651, 9.286, 23.919], [6.012, 5.781, 22.446], [3.934, 0.129, 13.192], [3.404, 10.055, 14.971], [3.373, 9.279, 19.695], [5.259, 4.472, 14.049], [8.207, 8.041, 13.856], [7.85, 2.986, 15.421], [0.319, 0.197, 18.177], [0.768, 8.43, 14.907], [5.862, 4.798, 12.21], [3.638, 2.319, 16.649], [1.87, 9.4, 16.255], [0.888, 6.516, 17.313], [6.806, 9.037, 14.843], [2.588, 1.198, 15.487], [8.177, 1.533, 19.376], [10.031, 7.696, 13.587], [7.845, 9.222, 12.384], [0.09, 1.802, 15.204], [0.954, 6.865, 15.823], [9.704, 9.738, 15.094], [3.125, 2.479, 20.221], [8.589, 7.177, 18.549], [2.211, 8.87, 13.85], [0.338, 3.394, 16.214], [4.194, 3.485, 15.251]]}, "structure_after_r2SCAN": {"cell_angstrom": [10.5, 10.5, 29.0], "elements": "Si Si O O Si O Si O Si Si O O O O O O Si O O Si O O Si O O O O O Si O O O O Si O O Si Si O O Si O Si Si O O Si Si O O O O O O Si O O O O O O O Si O O Si O Si Si O O Si O O O Hf Hf O Hf Hf O Hf Hf O O O O O O Hf O O O O O O O O O Hf Hf O O O Hf Hf O O O Hf O O O O Hf O Hf O O Hf Hf O Hf Hf Hf Hf O O O O O Hf O Hf O O O O O Hf O O O Hf O Ta O Ta Ta Be O Ta O Ta O Be O O O O O O O O O O O Ta O", "tags": "1010111100011110001000011011000000011001111000111010100111000110000100011122122211121221221112212221211211121222212111221211212111222211212111221111111111111111111111111", "positions_angstrom": [[1.519, 4.28, 12.842], [3.743, 7.962, 6.066], [8.453, 0.725, 10.949], [6.683, 7.696, 7.961], [9.937, 5.057, 10.734], [1.363, 7.967, 9.323], [7.215, 10.319, 11.448], [2.718, 5.636, 9.129], [7.82, 4.75, 7.119], [2.595, 2.684, 7.396], [5.491, 1.182, 6.232], [10.254, 0.247, 12.813], [3.161, 4.826, 12.734], [6.274, 0.745, 12.391], [6.32, 9.85, 10.161], [7.615, 5.301, 8.638], [2.109, 6.927, 8.376], [10.08, 1.79, 8.232], [6.427, 6.563, 10.443], [6.416, 6.373, 8.846], [4.412, 10.348, 8.194], [3.906, 3.559, 7.715], [4.159, 0.345, 6.658], [0.486, 1.186, 10.552], [7.447, 6.527, 12.859], [9.396, 4.462, 6.956], [4.422, 2.586, 12.54], [4.357, 0.951, 10.579], [6.806, 7.455, 6.349], [1.114, 6.364, 7.244], [6.284, 1.548, 8.729], [2.072, 2.208, 8.832], [2.573, 7.153, 5.214], [4.028, 4.717, 8.836], [5.128, 5.672, 8.183], [10.489, 3.808, 9.824], [10.246, 8.002, 9.455], [6.64, 1.864, 7.163], [7.368, 5.939, 6.094], [5.165, 6.016, 14.594], [9.714, 0.527, 14.323], [0.441, 5.168, 12.017], [9.953, 0.17, 11.212], [9.496, 8.738, 6.421], [3.752, 9.564, 5.766], [1.523, 3.654, 6.722], [4.699, 1.004, 12.17], [0.544, 2.319, 9.419], [4.203, 3.944, 10.242], [0.493, 5.216, 5.026], [8.406, 4.772, 11.213], [6.892, 3.44, 6.886], [1.077, 3.963, 14.325], [9.544, 8.254, 7.982], [1.056, 6.641, 5.652], [9.862, 6.516, 9.998], [9.992, 9.19, 10.522], [1.957, 3.08, 11.734], [3.296, 7.754, 7.63], [2.926, 1.389, 6.505], [8.011, 1.134, 6.766], [8.22, 1.164, 14.455], [3.498, 3.608, 11.636], [10.473, 7.84, 5.469], [5.292, 7.533, 5.734], [9.605, 1.288, 6.738], [10.063, 10.273, 6.356], [5.334, 0.407, 9.396], [0.107, 3.94, 6.018], [7.954, 8.522, 5.879], [10.096, 2.412, 5.63], [7.053, 5.579, 11.604], [7.176, 2.044, 16.571], [8.763, 9.076, 19.835], [1.864, 3.819, 21.962], [8.583, 0.318, 23.344], [1.838, 9.402, 18.126], [4.582, 7.324, 21.769], [3.336, 0.32, 23.354], [5.997, 2.07, 22.243], [5.844, 9.019, 20.143], [8.417, 5.456, 16.922], [10.156, 3.798, 19.359], [9.834, 3.822, 21.758], [5.741, 2.024, 20.047], [9.833, 0.321, 21.762], [4.632, 2.074, 23.72], [4.948, 0.633, 15.577], [4.582, 0.324, 21.766], [0.75, 5.57, 22.244], [4.372, 8.518, 15.694], [5.531, 7.466, 17.999], [0.355, 2.089, 20.178], [9.831, 7.321, 21.759], [1.863, 7.322, 21.964], [7.12, 9.771, 17.345], [9.881, 2.073, 23.718], [7.441, 9.071, 23.768], [7.44, 5.566, 23.773], [5.922, 7.196, 15.965], [5.997, 9.07, 22.246], [8.989, 3.84, 15.708], [2.154, 3.175, 16.873], [2.19, 2.07, 23.779], [10.137, 7.46, 19.633], [9.804, 0.396, 19.624], [3.195, 5.619, 19.27], [2.191, 9.071, 23.778], [4.833, 2.994, 17.926], [3.335, 7.32, 23.356], [7.112, 0.32, 21.952], [4.582, 3.828, 21.768], [1.862, 0.32, 21.966], [5.602, 5.495, 20.139], [0.75, 2.07, 22.247], [6.527, 5.365, 16.83], [6.969, 2.644, 18.445], [10.247, 2.548, 17.739], [9.882, 9.066, 23.718], [8.586, 7.317, 23.345], [6.827, 0.19, 15.667], [7.439, 2.068, 23.767], [4.16, 0.631, 19.746], [7.188, 8.522, 18.795], [0.749, 9.07, 22.247], [4.368, 7.189, 19.653], [7.113, 3.82, 21.953], [0.748, 9.131, 20.116], [1.008, 7.494, 18.092], [8.266, 4.149, 18.717], [7.109, 7.318, 21.96], [3.335, 3.82, 23.355], [9.881, 5.568, 23.715], [8.585, 3.818, 23.343], [0.098, 5.011, 17.42], [6.832, 3.54, 14.395], [4.632, 5.571, 23.73], [8.117, 6.953, 15.525], [2.189, 5.571, 23.775], [4.175, 3.948, 19.699], [0.316, 5.578, 20.107], [3.341, 0.536, 17.851], [4.634, 9.073, 23.724], [5.995, 5.568, 22.251], [3.909, -0.035, 13.065], [3.387, 9.858, 14.836], [3.355, 9.032, 19.496], [5.271, 4.284, 13.951], [8.238, 7.917, 13.773], [7.856, 2.779, 15.28], [0.261, -0.031, 17.979], [0.798, 8.199, 14.728], [5.862, 4.648, 12.109], [3.622, 2.104, 16.508], [1.822, 9.244, 16.068], [0.91, 6.295, 17.124], [6.778, 8.856, 14.745], [2.589, 1.027, 15.29], [8.15, 1.335, 19.197], [10.042, 7.519, 13.412], [7.838, 9.126, 12.325], [0.102, 1.563, 15.165], [1.051, 6.64, 15.633], [9.667, 9.494, 14.951], [3.134, 2.222, 20.039], [8.565, 6.961, 18.394], [2.239, 8.649, 13.684], [0.324, 3.201, 16.11], [4.205, 3.304, 15.15]]}, "run_times": ["melt and quench of 2 cells with the learned potential PET-MAD, 64 runs (169 atoms): 2,091 to 5,476 s each on 4 vCPUs (AMD EPYC, Intel Xeon).", "r²SCAN relaxation, 128 runs (169 atoms): 141 to 1,250 s each on 16 vCPUs (AMD EPYC, Intel Xeon).", "HSE06 single point, 4 runs (169 atoms): 439 to 1,078 s each on 16 vCPUs (AMD EPYC, Intel Xeon)."]}